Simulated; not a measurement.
{"formula": "Tl3CeSc2S6", "space_group": "C2/m", "property": "refractive index and optical absorption", "method": {"name": "r²SCAN+rVV10 by independent particles, moved to HSE06's gap, without excitons, local fields, phonons or spin–orbit coupling", "program": "dft", "known_error": "We have no test on magnets, and in our tests on 54 other crystals with direct gaps over 1.2 eV, it missed the refractive index measured below the gap by 3% on average."}, "notes": ["Spin–orbit coupling, which is left out, splits a partly filled f shell, and may change the gap and this spectrum markedly.", "The onsets share the error of HSE06's gap. We have no test on such magnets, and in our tests on 44 magnetic insulators of 3d metals HSE06 missed the measured gap by 0.7 eV on average.", "Coordinates of k are in the reciprocal axes of the conventional cell.", "The remaining notes are on the crystal's structure and ground state.", "r²SCAN leaves the 4f electron of trivalent Ce at the Fermi level, which can make an insulator a metal. A partly filled 4f shell has several states in r²SCAN, and a calculation can end in one that is up to 0.1 eV per atom above the lowest.", "Beside the open 4f shell of trivalent Ce, Eu or Yb, the gap in r²SCAN+rVV10 usually opens at the 4f levels, and was 4 to 8 times too narrow in our tests on five oxides.", "With spin–orbit coupling a gap in r²SCAN+rVV10 is usually too narrow, so it needn't be nearer the real one than the gap without.", "r²SCAN+rVV10 can choose the wrong magnetic order, or give one to a crystal that really has none."], "caution": "Some of these results are doubtful; see the notes after them.", "structure": {"cell": {"a": 6.793, "b": 11.73, "c": 7.744, "beta": 106.91}, "sites": [["Tl", "2a", 0, 0, 0], ["Tl", "4g", 0, 0.3384, 0], ["Ce", "2d", 0, 0.5, 0.5], ["Sc", "4h", 0, 0.1666, 0.5], ["S", "4i", 0.2066, 0, 0.6913], ["S", "8j", 0.2443, 0.3213, 0.6971]], "relaxed_in": "r²SCAN+rVV10", "starting_structure": "a calculated one from the Alexandria database"}, "values": {"refractive_index_at_long_wavelengths": 2.51, "electronic_permittivity": 6.31, "refractive_index_at_589_nm": 2.66, "refractive_index_at_589_nm_by_polarisation": {"along a": 2.62, "along b": 2.62, "perpendicular to the ab plane": 2.73}, "birefringence_at_long_wavelengths": 0.087, "birefringence_at_589_nm": 0.117, "abbe_number": null, "onset_of_direct_absorption_at_1_per_μm_eV": 2.33, "onset_above_band_gap_eV": 0.62, "onset_of_direct_absorption_at_10_per_μm_eV": 4.19, "direct_absorption_at_589_nm_per_μm": 0, "efficiency_of_an_ideal_solar_cell_0.5_μm_thick_by_direct_absorption_percent": 8.6}, "ground_state": {"method": "r²SCAN+rVV10", "program": "dft", "energy_above_hull_meV_per_atom": 20, "magnetic_order": "ferromagnetic", "kind_of_order_is_decided_in_this_method": false}, "notes_on_the_results": {"notes": ["Every transition is moved up by 1.64 eV, which makes the least direct gap 2.19 eV, as in HSE06. The band gap in HSE06 is 1.71 eV, and without a phonon or the flip of a spin nothing is absorbed between the two.", "The transition across r²SCAN+rVV10's least direct gap, at the zone-boundary point k = (0, 1, 0), is forbidden or nearly so: its Kane energy 2|p|²/m is under 0.01 eV. The first transition at that point whose mean Kane energy is 1 eV or more lies 2.87 eV higher.", "Some polarisation reaches 1 per μm at 2.26 eV, and at 2.39 eV all of them do, a spread of 0.13 eV. The first polarisation lies at 8° from c and the last perpendicular to the bc plane, 80° apart.", "Up to 9 eV, the mean ε₂, smoothed by 0.1 eV, has peaks of 0.39 at 2.5 eV and 13 at 6.0 eV.", "The mean index rises by 0.0593 from 656 to 486 nm, for an Abbe number of 28.0, which doesn't count, since the crystal absorbs at or near those wavelengths.", "Sunlight (AM1.5G) offers 22.3 mA/cm² above the band gap of 1.71 eV, of which a film 500 nm thick on a mirror, with no reflection at its front, absorbs 6.8 by direct transitions. With only the radiative loss of a perfect absorber with that gap, a film's efficiency would be 8.6%. That is as uncertain as the absorption near the edge.", "The shift exceeds the gap that it corrects, so the strength of the absorption near the edge is uncertain. Where that absorption is strong, the index is uncertain too, even at long wavelengths. In a magnet one shift for all transitions is crude, and those within an ion's own shell, which colour many such crystals, are missing. With Tl, spin–orbit coupling could lower the edge by anything from almost nothing to about 1.2 eV, and no value from this spectrum is corrected for that. If p, d or f levels of Tl form a band edge, spin–orbit coupling mixes them, which can brighten a weak or forbidden transition, though not one that parity forbids, and can shrink the spread between polarisations. r²SCAN+rVV10 misplaces the f levels of Ce, so the transitions from or to them are unreliable.", "The remaining notes are on the crystal's structure and ground state.", "The magnetic order is undecided, since the lowest states are too close to rank with confidence."]}, "run_times": {"this_property": ["HSE06 single point with band energies (12 atoms, 3×3×3 k-mesh, bands at 5 k-points, spin-polarised): 2.4 min on 16 vCPUs (AMD EPYC).", "r²SCAN+rVV10 single point with independent-particle optics, 2 runs (12 atoms, 192 k-points, spin-polarised): 1.7 min (1 k-point for the optics, 41 empty bands) and 13 min (77 empty bands, k·p interpolation between the k-points) on 16 vCPUs (Intel Xeon).", "Together these used 4.5 vCPU-hours."]}}